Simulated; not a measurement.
{"step": "Mo(CO)2(NO)* → Mo(CO)2* + NO*", "face": "Mo(110)", "about": "Part of a network of reactions for the thermal atomic layer deposition of Mo on itself. The slab was cut from the crystal at rev-vdW-DF2's lattice (a = 3.149 Å), and is 6.7 Å thick, with its lowest 50% of atoms held. In rev-vdW-DF2's tests of this slab with Cl, CO and an adatom, a finer k-mesh than the energies' moved an energy of adsorption by up to 0.03 eV (1.5%), a wider cell (where the site was the same) by 0.02 eV (0.8%), and more held layers by 0.02 eV (0.9%), where the percentages are of those energies' mean size. ", "method": "Plane-wave PAW DFT in our DFT code. rev-vdW-DF2 made the structures and vibrations, from starts that learned potentials proposed, and r²SCAN+rVV10, optB88-vdW and RPBE are single points on those structures. optB88-vdW is close kin to rev-vdW-DF2, so their agreement shows little, and RPBE has no dispersion, so it binds large fragments too weakly. A star marks what is adsorbed. Each fragment is alone in its cell on a clean face, where a film that grows is crowded and rough. Energies are electronic, with no zero-point energy unless they say so. The slab is Mo64, with its lowest 32 atoms held, in a cell of 1.12 nm² by 22.5 Å, with a dipole correction. Its k-mesh is 2×2 shifted for structures and 3×3 for energies, which are extrapolated from a Gaussian smearing of 0.2 eV. Each energy had a search for lower electronic states. rev-vdW-DF2's also tested for a magnet, and the other methods have spin only where it found one. Wavenumbers are with the slab held still, so by the reduced mass the stretch of a bond to one of its atoms is too low, by up to about half where that atom is much the lighter. Reactants and products are each at their lowest found, and apart, from runs that aren't among those timed here. Atoms count as bonded within 1.22 times the sum of their covalent radii plus 0.1 Å, and hollows of different stacking aren't told apart.", "search": "The learned potential PET-MAD began 18 scans and 40 guesses with the bonds half made, and refined the lowest, which it also tried at 24 other places. Another learned potential climbed from 32 copies of the lowest tops. A second search began from a low pose of Mo(CO)2(NO)* that DFT had relaxed. DFT tried 4 of the lowest paths, and a lower one may exist. Moves between sites and conformers are taken to be faster than the step. One calculator jumped between all these structures, which is the likely cause of any warning on its trajectory's energy.", "known_errors": ["Against 15 barriers of small molecules on Ru, Rh, Ir and NiAl, derived from measurements (three are those of functionals that match molecular beams, one of them RPBE), the mean absolute error was 0.41 eV (46% of the mean size) in rev-vdW-DF2, 0.50 (55%) in r²SCAN+rVV10, 0.35 (39%) in optB88-vdW and 0.16 (18%) in RPBE. On average rev-vdW-DF2 put the 7 from the gas 0.56 eV (77%) too low, the 5 splittings on the surface 0.29 eV (31%) too low and the 3 recombinations 0.28 eV (22%) too high. In rev-vdW-DF2, 29 differences between them of over 0.2 eV (0.87 on average) were 58% off, and 86% had the right sign. So rev-vdW-DF2 missed our pass mark (0.2 eV and 25%, with differences under 50% off and 85% right in sign). RPBE met it. Trends between faces are barely tested. No measured case had a halogen, a precursor or a large ligand, or was on Mo or a silicide.", "In all 26 whole reactions that were checked against tabulated enthalpies (of metal halides, carbonyls and RuO₄), all four methods put the way from the gaseous precursor to the film too far uphill, by a mean 1.6 to 1.9 eV a molecule (47% to 57% of the mean size). Their spread doesn't show this error, and how it's shared among the steps is unknown.", "A random 162 steps were searched again on PET-MAD alone, about three times as hard and from another seed. In rev-vdW-DF2 its top was over 0.1 eV lower (about 14% of a typical barrier) in 24, and that much higher in 11. Only 10 of the lower ones were converged saddles that lead to the products, and those were at most 0.5 eV lower.", "As a test of the program alone, VASP made r²SCAN+rVV10 single points on the same structures for 1099 steps of smaller fragments without spin. Its barriers differed from our DFT code's by a mean 0.004 eV (0.6% of their mean size), and by at most 0.03."], "top_above_the_reactants_eV": {"optB88-vdW": 0.66, "RPBE": 0.73}, "reaction_energy_eV": {"rev-vdW-DF2": 0.04, "r²SCAN+rVV10": 0.01, "optB88-vdW": 0.02, "RPBE": 0.01, "range": "0.03 eV, of values near zero (0.03 eV without RPBE)", "signs": "too near zero to tell"}, "rates": {"about": "By transition-state theory, at kT/h over the highest in free energy of the top and the two sides, with no tunnelling, diffusion or count of equivalent paths. Where two fragments meet, a constant is per site, and is to be multiplied by both coverages. The adsorbate's atoms vibrate harmonically on a rigid slab, with imaginary modes and those under 50 cm⁻¹ raised to that, which understates the entropy of what is loosely bound.", "°C": [200, 300, 400], "forward": {"rev-vdW-DF2_zero_point_change_to_the_top_eV": -0.01, "rev-vdW-DF2_prefactor_over_the_top_at_300_°C_per_s": "3.0e+12", "log10_rate_constant_per_s": {"rev-vdW-DF2": [5.7, 6.9, 7.7], "r²SCAN+rVV10": [5.7, 6.9, 7.7], "optB88-vdW": [5.6, 6.8, 7.7], "RPBE": [4.9, 6.2, 7.1], "range": [0.8, 0.7, 0.6], "range_without_RPBE": [0.1, 0.1, 0.0]}}, "backward": {"rev-vdW-DF2_zero_point_change_to_the_top_eV": -0.01, "rev-vdW-DF2_prefactor_over_the_top_at_300_°C_per_s": "5.7e+12", "log10_rate_constant_per_s": {"rev-vdW-DF2": [6.3, 7.4, 8.2], "r²SCAN+rVV10": [6.0, 7.2, 8.0], "optB88-vdW": [6.1, 7.3, 8.1], "RPBE": [5.2, 6.5, 7.5], "range": [1.1, 0.9, 0.7], "range_without_RPBE": [0.3, 0.2, 0.2]}}}, "in_rev-vdW-DF2": {"apart": {"Mo(CO)2(NO)*": "Mo to 4 Mo; C to 3 Mo (×2); O to 1 Mo; N to 3 Mo; O to 2 Mo", "Mo(CO)2*": "Mo to 4 Mo; C to 3 Mo (×2); O to 1 Mo (×2)", "NO*": "N to 3 Mo; O to 2 Mo"}, "along_the_path": {"top": {"eV_against_the_top_on_the_structures_mesh": 0.0, "parting_Mo1–O7_Å": 3.0, "bonded": "Mo to 4 Mo; C to 3 Mo (×2); O to 2 Mo; O to 1 Mo (×2); N to 3 Mo"}, "after": {"eV_against_the_top_on_the_structures_mesh": -0.22, "parting_Mo1–O7_Å": 2.95, "bonded": "Mo to 4 Mo; C to 3 Mo (×2); O to 1 Mo (×2); N to 3 Mo; O to 2 Mo"}}, "at_the_top": {"bonds_to_the_slab_Å": {"Mo1–Mo(s)": [2.52, 2.54, 2.93, 2.94], "C2–Mo(s)": [2.14, 2.2, 2.38], "O3–Mo(s)": [2.19, 2.31], "C4–Mo(s)": [2.1, 2.34, 2.36], "O5–Mo(s)": [2.08], "N6–Mo(s)": [2.01, 2.06, 2.13], "O7–Mo(s)": [2.12]}, "own_bonds_Å": {"Mo1–C2": 2.09, "C2–O3": 1.36, "Mo1–C4": 2.1, "C4–O5": 1.31, "N6–O7": 1.4}, "bader_charge_e": -3.14, "bader_charges_e": {"Mo1": 0.69, "C2": -0.23, "O3": -1.07, "C4": -0.14, "O5": -1.06, "N6": -0.69, "O7": -0.64}, "work_function_eV": {"clean": 4.84, "with_it": 4.78}, "d_band_centre_of_the_bonded_atoms_when_clean_eV": -0.21, "largest_move_of_a_slab_atom_Å": 0.23, "wavenumbers_cm-1": "77 111 118 172 178 198 231 276 313 326 333 383 396 419 450 455 474 505 865 1013 1161", "structure_Å": "Mo1 0.00 0.00 1.97; C2 -2.03 -0.09 1.45; O3 -3.34 0.08 1.74; C4 0.64 -1.98 1.63; O5 0.34 -3.13 2.19; N6 -1.38 2.93 1.26; O7 -0.19 2.99 1.98; Mo(s) -1.64 1.41 -0.03; Mo(s) -0.89 -1.29 0.00; Mo(s) 1.10 1.31 0.10; Mo(s) 1.91 -1.24 0.12; Mo(s) -3.52 -1.30 0.04; Mo(s) -4.47 1.28 0.12; Mo(s) 0.11 -3.80 0.23; Mo(s) -2.71 3.99 0.10; Mo(s) 0.12 3.88 0.08"}}, "run_times": ["a search for a fragment's poses with the learned potential PET-MAD (71 atoms): 608 s on 16 vCPUs (AMD EPYC).", "a search for a step's saddles with the learned potential PET-MAD, 2 runs (71 atoms): 873 to 1,309 s each on 16 vCPUs (AMD EPYC).", "rev-vdW-DF2 search for a saddle and its ends in our DFT code, with the learned potential PET-MAD choosing the steps, 4 runs (71 atoms): 308 to 2,922 s each on 16 vCPUs (AMD EPYC).", "rev-vdW-DF2 relaxation of a slab in our DFT code (64 atoms): 29 s on 16 vCPUs (AMD EPYC).", "rev-vdW-DF2 single point on a slab in our DFT code, with a search for lower electronic states, 3 runs (64 to 71 atoms): 19 to 242 s each on 16 vCPUs (AMD EPYC).", "r²SCAN+rVV10 single point on a slab in our DFT code, with a search for lower electronic states, 2 runs (64 to 71 atoms): 123 to 192 s each on 16 vCPUs (AMD EPYC, Intel Xeon).", "optB88-vdW single point on a slab in our DFT code, with a search for lower electronic states, 2 runs (64 to 71 atoms): 37 to 46 s each on 16 vCPUs (AMD EPYC).", "RPBE single point on a slab in our DFT code, with a search for lower electronic states, 2 runs (64 to 71 atoms): 32 to 138 s each on 16 vCPUs (AMD EPYC, Intel Xeon).", "searches for saddles and their ends with a learned potential, and not DFT (71 atoms): 20 s on one shared H100.", "rev-vdW-DF2 relaxation of a held top in our DFT code, with the learned potential PET-MAD choosing the steps (71 atoms): 68 s on 16 vCPUs (AMD EPYC).", "rev-vdW-DF2 force constants of an adsorbate by finite differences in our DFT code, 2 runs (71 atoms): 467 to 597 s each on 16 vCPUs (Intel Xeon)."]}